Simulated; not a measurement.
{"formula": "Cs3Sn2I2Br5", "space_group": "I4/mmm", "property": "spin–orbit splittings at the band edges", "method": {"name": "r²SCAN with spin–orbit coupling", "program": "dft", "known_error": "In our tests on 11 semiconductors with no atom heavier than tellurium, r²SCAN's split-off energies were typically 5% under the measured ones (in Carrier and Wei, arXiv:cond-mat/0403409), while its gaps are usually too narrow, and its spin splittings have had only one test against measurement (Sakano et al., arXiv:1205.3005)."}, "notes": ["The bands, and so the gap, were made self-consistent with spin–orbit coupling, with no atom moved.", "The crystal has an inversion, which with time reversal keeps every level twofold, so no band's spins are split.", "Coordinates of k are in the reciprocal axes of the conventional cell.", "The remaining notes are on the crystal's structure and ground state.", "With spin–orbit coupling a gap in r²SCAN+rVV10 is usually too narrow, so it needn't be nearer the real one than the gap without."], "caution": "The crystal's structure or ground state is in some doubt; see the notes after the results.", "values": {"r²SCAN_gap_without_the_coupling_eV": 1.07, "r²SCAN_gap_with_the_coupling_eV": 0.86, "valence_top_at": "zone-boundary point k = (0.5, 0.5, 0)", "conduction_bottom_at": "zone-boundary point k = (0.5, 0.5, 0)", "valence_spin_splitting_meV": 0, "valence_spin_splitting_coefficient_α_eV_Å": 0, "conduction_spin_splitting_meV": 0, "conduction_spin_splitting_coefficient_α_eV_Å": 0}, "structure": {"cell": {"a": 5.773, "c": 30.253}, "sites": [["Cs", "2a", 0, 0, 0], ["Cs", "4e", 0, 0, 0.1744], ["Sn", "4e", 0, 0, 0.4033], ["I", "4e", 0, 0, 0.3002], ["Br", "2b", 0, 0, 0.5], ["Br", "8g", 0, 0.5, 0.0918]], "relaxed_in": "r²SCAN+rVV10", "starting_structure": "a calculated one from the Alexandria database"}, "ground_state": {"method": "r²SCAN+rVV10", "program": "dft", "energy_above_hull_meV_per_atom": 0, "magnetic_order": "none"}, "notes_on_the_results": {"notes": ["Without the coupling, neither edge is a threefold level that lies clear of the other bands, so no split-off energy is given.", "The remaining notes are on the crystal's structure and ground state.", "At its size, the gap in r²SCAN+rVV10 is typically 20 to 40% too narrow, by our tests, and can be under half the real one."]}, "run_times": {"this_property": ["r²SCAN single point, 2 runs (12 atoms): 11 s (25 k-points) and 18 s (100 k-points) on 4 vCPUs (Intel Xeon).", "r²SCAN single point with band energies, 3 runs (12 atoms, 25 k-points): from 17 s (bands at 8 k-points) to 26 s (bands at 26 k-points) on 4 vCPUs (Intel Xeon), summing to 60 s.", "r²SCAN+SOC single point with band energies (12 atoms, 25 k-points, with a search for the band edges over many further k-points): 19 s on 16 vCPUs (Intel Xeon).", "Together these used 11 vCPU-minutes."]}}